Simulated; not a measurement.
{"formula": "Ag2PbGaF8", "space_group": "P2/m", "property": "altermagnetism and spin splitting", "method": {"name": "r²SCAN", "program": "dft", "known_error": "Its classing of a given order agreed with a second analysis for all 137 antiferromagnets in our tests, so it is as sure as the calculated order and structure."}, "notes": ["These values belong to the calculated collinear order, which may well not be the real one, and another order would have others.", "In the calculated order, spins are opposed in all of the Ag–Ag pairs at 3.38 Å and in none at 3.69 Å. The real crystal's pattern can be another.", "The values leave out spin–orbit coupling.", "The remaining notes are on the crystal's structure and ground state.", "r²SCAN can choose the wrong magnetic order, or give one to a crystal that really has none."], "caution": "The crystal's structure or ground state is in some doubt; see the notes after the results.", "values": {"is_altermagnet": false, "largest_spin_moment_within_a_sphere_μB": 0.32}, "structure": {"cell": {"a": 4.644, "b": 7.071, "c": 5.306, "beta": 96.22}, "sites": [["Ag", "2i", 0, 0.2612, 0], ["Pb", "1g", 0.5, 0, 0.5], ["Ga", "1h", 0.5, 0.5, 0.5], ["F", "2m", 0.031, 0, 0.2396], ["F", "2n", 0.1447, 0.5, 0.2766], ["F", "4o", 0.3807, 0.3028, 0.7077]], "relaxed_in": "r²SCAN", "starting_structure": "a calculated one from the Alexandria database"}, "ground_state": {"method": "r²SCAN", "program": "dft", "energy_above_hull_meV_per_atom": 55, "magnetic_order": "antiferromagnetic", "kind_of_order_is_decided_in_this_method": false}, "notes_on_the_results": {"notes": ["It isn't an altermagnet, since a translation takes one spin's atoms to the other's, which makes the two spins' bands the same at every k-point. None of the orders that were searched is one.", "The remaining notes are on the crystal's structure and ground state.", "The magnetic order is undecided, since the lowest states are too close to rank with confidence.", "The gap depends on the order: in r²SCAN and on the same k-points, another state, with a net moment of 1.0 μB per formula unit, has a gap that is 0.25 eV narrower.", "Without a U, the gap in r²SCAN of a compound with moments on an open d shell can be several times too narrow."]}}